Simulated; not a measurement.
{"formula": "ZrFe3Co3Ga6", "space_group": "P-1", "property": "magnetic ground state among collinear orders", "method": {"name": "r²SCAN", "program": "dft", "known_error": "On metals of V to Ni other than oxides and halides in our tests, it told rightly whether a magnet has a net moment or is an antiferromagnet in 82 of 96, made strong magnets' net moments 14% too large on average, and gave moments to 13 of 22 that have no magnetic order. Its competing phases and elements may have used any of our builds. Put on one zero, their energies agreed within 0.13 meV per atom in nine of ten, but about one magnetic run in fifty ended in another state."}, "notes": ["The moments are spins alone, and a site's is that within a sphere whose radius is about 0.4 of its atom's shortest bond.", "A label such as Fe1 counts that element's sites, in the structure's order.", "r²SCAN puts the magnetic metals Cr, Fe and Co too low in energy beside many of their compounds, so one that has been made can seem unstable, most of all where that element is among its competing phases.", "Plain r²SCAN's moments in the antiferromagnetic metals that we tested were about right where the measured ones are large, but 1 to 2 μB too high where those are about 2 μB or less. Plain r²SCAN also gives moments, small or large, to many metals that have no magnetic order."], "caution": "Some of these results are doubtful; see the notes after them.", "values": {"magnetic_order": "antiferromagnetic", "kind_of_order_is_decided_in_this_method": false, "net_moment_μB_per_formula_unit": 0.0, "site_moments_μB": {"Fe1": [2.59, -2.59], "Fe2": [2.57, -2.57], "Fe3": [2.64, -2.64], "Co1": [1.61, -1.61], "Co2": [1.68, -1.68], "Ga1": [0.06, -0.06]}, "list_of_orders": [{"order": "parallel spins", "energy_meV_per_magnetic_atom": 0}, {"order": "the ground state's order (spins opposed in none of the Co2–Fe1 pairs at 2.46 Å, none of the Co2–Fe3 pairs at 2.47 Å, none of the Co1–Co2 pairs at 2.47 Å and all of the Co2–Co2 pairs at 4.07 Å)", "energy_meV_per_magnetic_atom": 2.2}, {"order": "spins opposed in none of the Co2–Fe1 pairs at 2.46 Å, all of the Co2–Fe3 pairs at 2.47 Å, all of the Co1–Co2 pairs at 2.47 Å and none of the Co2–Co2 pairs at 4.07 Å (1.1 to 1.4 μB on Co)", "energy_meV_per_magnetic_atom": 108}, {"order": "spins opposed in all of the Co2–Fe1 pairs at 2.46 Å, none of the Co2–Fe3 pairs at 2.47 Å, none of the Co1–Co2 pairs at 2.47 Å and all of the Co2–Co2 pairs at 4.07 Å (1.1 to 1.7 μB on Co)", "energy_meV_per_magnetic_atom": 150}]}, "structure": {"cell": {"a": 4.976, "b": 6.463, "c": 6.462, "alpha": 80.62, "beta": 67.33, "gamma": 67.47}, "sites": [["Zr", "1a", 0, 0, 0], ["Fe", "1c", 0, 0.5, 0], ["Fe", "1e", 0.5, 0.5, 0], ["Fe", "1f", 0.5, 0, 0.5], ["Co", "1b", 0, 0, 0.5], ["Co", "2i", 0.4977, 0.2426, 0.7591], ["Ga", "2i", 0.0013, 0.6612, 0.3432], ["Ga", "2i", 0.3207, 0.1787, 0.1797], ["Ga", "2i", 0.3421, 0.6581, 0.6569]], "relaxed_in": "r²SCAN", "starting_structure": "a calculated one from the Materials Project"}, "ground_state": {"method": "r²SCAN", "program": "dft", "energy_above_hull_meV_per_atom": 36}, "notes_on_the_results": {"notes": ["By their coarse meshes of k-points, the list's energies can be several meV off.", "The magnetic order is undecided, since the lowest states are too close to rank with confidence. One of them has a net moment of 12.4 μB per formula unit, and the values are for another. Spins are parallel out to 2.49 Å, and opposed in all of the Co2–Co2 pairs at 4.04 Å and in all of the Co1–Fe1 pairs at 4.18 Å. The spins form alternating (0 1 −1) layers, 4.2 Å apart.", "This is the lowest state found from 34 collinear starts. The list's distances and energies, per Fe or Co atom, are from rougher runs with fewer k-points, on the structure relaxed from parallel spins. With the two compared states relaxed and with the full k-points, this state lies 0.5 meV per Fe or Co atom below parallel spins. The list leaves out further states, from +110 up."]}}